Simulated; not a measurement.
{"formula": "Li2MgBr4", "space_group": "Cmmm", "property": "lattice thermal conductivity", "of": {"temperature_K": 600}, "method": {"name": "the phonons' Boltzmann equation with three-phonon, four-phonon and isotope scattering, and wave-like tunnelling between branches, on forces from r²SCAN", "program": "The DFT code, phono3py 4.13 and FourPhonon 1.3, with our own scripts for the force constants", "known_error": "In our tests near 300 K, some in PBEsol, crystals that were too anharmonic for this method or had imaginary modes came out at 0.3 to 4 times the measured value."}, "notes": ["The crystal is taken as perfectly ordered, and any mixing of its elements on one kind of site, as in a solid solution, would usually lower the conductivity, and greatly if their masses differ widely.", "An element's sites are numbered in the order in which the structure lists them.", "Wavevectors q are in the reciprocal axes of the conventional cell.", "The remaining notes are on the crystal's structure and ground state.", "The gap of a halide in r²SCAN is typically 25 to 35% too narrow, by our tests."], "caution": "Some of these results are doubtful; see the notes after them.", "values": {"conductivity_W_per_m_K": null}, "structure": {"cell": {"a": 7.791, "b": 11.025, "c": 3.864}, "sites": [["Li", "4e", 0.25, 0.25, 0], ["Mg", "2c", 0.5, 0, 0.5], ["Br", "4g", 0.2615, 0, 0], ["Br", "4j", 0, 0.2579, 0.5]], "relaxed_in": "r²SCAN", "starting_structure": "a calculated one from the Materials Project"}, "ground_state": {"method": "r²SCAN", "program": "dft", "energy_above_hull_meV_per_atom": 2, "magnetic_order": "none"}, "notes_on_the_results": {"notes": ["The conductivity isn't settled, since in displacements as large as thermal motion's at 600 K the cubic forces are 34.9% of the harmonic ones, and we trust force constants of the lattice at rest only up to 30%. The fitted force constants give no imaginary phonon.", "Its phonons' widths are on average 40.2% of their frequencies, counting none as over 100%, where we trust this perturbation theory only up to 8%. Without four-phonon scattering, whose calculated rates are unsure once they are so high, the mean width would be 21.3%. The solution itself came to 0.53 W/(m K), as a mean over directions. That and the figures below may be far off, and count as no values. In our tests, crystals that were too anharmonic mostly came out at 0.4 to 0.9 times their measured conductivities, but CuI at 4 times. The force constants were fitted to the forces in 148 randomly displaced supercells, with Born charges found by perturbation theory with r²SCAN.", "By direction, the solution came to 0.40 W/(m K) along a, 0.44 along b and 0.77 along c.", "The heat capacity is 1.72 MJ/(m³ K). In displacements as large as classical thermal motion's, the cubic forces are 35% of the harmonic ones. The strongest bonds set that figure, which says little of a loosely held atom. Over all the modes, most of which carry little heat, the phonons' widths are on average 40.2% of their frequencies, and would be 21.3% without four-phonon scattering. Four-phonon collisions make 27% of the scattering of those that carry the heat.", "Half of the heat is carried by phonons below 47 cm⁻¹, and nine tenths below 112, in a spectrum that reaches 338. Half is carried by free paths of over 2.1 nm, in modes that hold 2.1% of the heat capacity. Half is carried by phonons that are faster than 1.9 km/s, and half by those that live longer than 1.2 ps. These medians follow whichever modes still carry the heat, so more scattering can raise them.", "By frequency, in steps of 25 cm⁻¹ from zero, the shares of the heat are 23, 32, 21, 12, 5, 1, 0, 0, 1 and 1%, with 5% above 250. By branch, counted from the lowest at each wavevector, the first 6 carry 16, 31, 27, 6, 4 and 1%, and the other 15 together 15%.", "These are the 8 modes with the largest shares of the heat on this mesh of 1,530 wavevectors, each with its number of equivalent wavevectors, its frequency, speed and lifetime, and their joint share: branch 3 at q = (0, 0, 1/17), ×2, 20 cm⁻¹, 3.9 km/s, 12 ps, 3.4%; branch 3 at q = (1/9, 0, 0), ×2, 15 cm⁻¹, 3.1 km/s, 13 ps, 2.1%; branch 2 at q = (1/9, 0, 1/17), ×4, 15 cm⁻¹, 2.2 km/s, 12 ps, 1.9%; branch 2 at q = (1/9, 1/5, 1/17), ×8, 20 cm⁻¹, 2.2 km/s, 5.7 ps, 1.7%; branch 1 at q = (0, 1/5, 0), ×2, 13 cm⁻¹, 2.0 km/s, 14 ps, 1.3%; branch 2 at q = (1/9, 0, 0), ×2, 10 cm⁻¹, 2.1 km/s, 18 ps, 1.3%; branch 2 at q = (0, 0, 1/17), ×2, 11 cm⁻¹, 2.1 km/s, 14 ps, 1.2%; branch 3 at q = (1/9, 1/5, 1/17), ×8, 30 cm⁻¹, 3.1 km/s, 1.9 ps, 1.1%. The modes nearest Γ also stand for the longer waves that the mesh misses, so their shares, and those of the lowest frequencies, depend on the mesh. The four-phonon rates are sampled at random, so the lifetime and share of a mode that is scattered mostly that way can be far off.", "It would be 24% higher without four-phonon scattering, the same with one isotope of each element, and the same by relaxation times, which treat every collision as resisting the flow. Tunnelling between modes gives 43% of it, or 0.23 W/(m K), which is left out of the shares of the heat above. Our own correction for the longest sound waves, which phono3py's mesh samples poorly, gives 5% of the conductivity. In grains of 100 nm, whose walls scatter every phonon, it is 0.51 W/(m K), or 96% as much. That includes 0.23 W/(m K) of tunnelling, which was calculated again with the walls' scattering added to the modes' widths. Of the heat in those grains, tunnelling aside, half is carried below 49 cm⁻¹ and nine tenths below 117, and the lowest three branches carry 71%. With tunnelling, the conductivity within such a grain is 0.38 W/(m K) along a, 0.43 along b and 0.74 along c. Tunnelling isn't calculated again for the mean values without four-phonon scattering and with one isotope of each element, but is held at 0.23 W/(m K).", "By the fitted force constants, the lowest optical mode at Γ is 67 cm⁻¹, with 100% of its kinetic energy on Br (63% on Br1 and 37% on Br2); and the lowest mode of the waves that double the cell, at q = (1/2, 1/2, 0), is 33 cm⁻¹, with 89% of its kinetic energy on Br (50% on Br1 and 38% on Br2). Under 40 cm⁻¹ the fit can be off by tens of cm⁻¹, and can hide a weak instability. A mode can be low because its atoms are heavy, so these shares needn't show which atom is held most loosely.", "At 600 K its phonons are strongly damped. Heat then also shifts their frequencies, which is left out, and can change the value by a third or more.", "A separate calculation of its harmonic spectrum, by frozen waves, found no imaginary mode at its own wavevectors.", "The remaining notes are on the crystal's structure and ground state.", "Learned potentials relaxed some other structures of this formula and put them higher, and DFT didn't calculate them, so one may still be lower."]}, "run_times": {"this_property": ["Drawing of randomly displaced supercells: 1 s on 4 vCPUs (AMD EPYC).", "r²SCAN single point, 152 runs: from 4 s (21 atoms, 2×2×2 k-mesh) to 30 s (35 atoms, 9 k-points) on 4 vCPUs (AMD EPYC), summing to 22 min.", "r²SCAN DFPT permittivity and Born charges with their ground state (7 atoms, 54 k-points, further k-points of its own for the field's response): 16 s on 4 vCPUs (AMD EPYC).", "phono3py and FourPhonon, phonon Boltzmann transport with three-phonon scattering and randomly sampled four-phonon processes, after a fit of force constants to given forces (7 atoms, 1,530 three-phonon q-points): 3.4 min on 16 vCPUs (AMD EPYC).", "Together these used 2.4 vCPU-hours."]}}